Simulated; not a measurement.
{"formula": "Ba3SeF3", "space_group": "R-3", "property": "large polarons", "method": {"name": "r²SCAN+rVV10, by Fröhlich's model and Feynman's solution of it, from the band masses, the Born charges and the vibrations at Γ, with the response to a field in r²SCAN", "program": "dft", "known_error": "In our tests on six simple semiconductors and halides, the electrons' coupling lay within 20% of the value that follows from measurements in five (listed by Devreese, arXiv:cond-mat/0004497) and was half of it in CuCl (whose measured phonon we took from memory), and holes, edges of d or f bands and compounds of Pb, Bi or Po weren't tested."}, "notes": ["Spin–orbit coupling is left out. Where an edge is made of the levels of Se, other than s levels, it can change that carrier's mass severalfold, and the other values change with the mass.", "Masses are in electron masses, at the polar phonons' energy from each band edge, and α is the Fröhlich coupling. The model leaves out short-range forces, which can trap a carrier whatever its α.", "Here k is in the reciprocal vectors of the cell that is given."], "caution": "Some of these results are doubtful; see the notes after them.", "values": {"electron_frohlich_coupling": 2.52, "electron_polaron_binding_meV": 75, "electron_polaron_mass_m_e": 2.0, "hole_frohlich_coupling": null, "hole_polaron_binding_meV": null, "hole_polaron_mass_m_e": null, "mean_longitudinal_polar_phonon_meV": 29}, "structure": {"cell": {"a": 7.73, "c": 22.329}, "sites": [["Ba", "18f", 0.0003, 0.3293, 0.088], ["Se", "6c", 0, 0, 0.3333], ["F", "18f", 0.0019, 0.6678, 0.4604]], "relaxed_in": "r²SCAN+rVV10", "starting_structure": "a calculated one from the Alexandria database"}, "ground_state": {"method": "r²SCAN+rVV10", "program": "dft", "energy_above_hull_meV_per_atom": 65, "magnetic_order": "none"}, "notes_on_the_results": {"notes": ["ε∞ is 5.20 and ε₀ is 11.6, and 1/ε∞ − 1/ε₀, as a mean over directions, is 0.106. The longitudinal polar modes that screen most lie between 22 and 36 meV.", "Electrons, at the zone-boundary point k = (0, 0.5, 1): the conductivity mass is 1.2, and α uses ⟨√m⟩² = 1.2. Summed over the polar modes, α is 2.52, and with a mean phonon of 29 meV the length √(ħ/2mω) is 10.6 Å. The polaron is bound by 75.0 meV, and its mass is 2.0.", "Holes, at the zone-boundary point k = (0, 0.5, 1): the conductivity mass is 3.2, and α uses ⟨√m⟩² = 5.1. Summed over the polar modes, α is 5.23, and with a mean phonon of 29 meV the length √(ħ/2mω) is 5.1 Å. The polaron is bound by 164 meV, and its mass is 40. With the band's anisotropy, the coupling adds to the polaron's mass, to first order, as α = 9.24 would in a round band. By direction and band, the masses run from about 0.98 to 49 or more, so one mass stands for them only roughly. The polaron's mass is unsure, since at so strong a coupling it rises steeply with any error in α, and the carrier may trap itself. None of these numbers for the holes counts as a value, since in some directions their band turns back short of the energy at which its mass is fitted, so that the fitted masses jump from one direction to the next.", "Each band within 0.12 eV of an edge is calculated out to 0.4 Å⁻¹ from it, and interpolated smoothly between the calculated directions. The conductivity mass is from the carriers' mean squared speed in those bands, by Boltzmann's weights. Their kT is set to two fifths of the phonons' energy, so that a parabolic band's current would be carried at that energy.", "For the coupling and the range of masses, a band is taken as a parabola in each direction, which understates α and the polaron's mass where it flattens further out. Where it doesn't reach the phonons' energy, the parabola is fitted where it comes nearest to that, and is rough. In the coupling, a split-off band counts by its Boltzmann factor at 300 K, or is left out if it's over 0.04 eV away and flat in some direction. A polaron's mass is the conductivity mass times the factor that Feynman's whole solution gives for the ellipsoid that best fits its band.", "With so narrow a calculated gap, ε∞ and a light band's mass can be far off, and the polarons' values with them.", "The remaining notes are on the crystal's structure and ground state.", "In r²SCAN+rVV10, a gap as narrow as this crystal's is often half the real one, or less."]}, "run_times": {"this_property": ["r²SCAN+rVV10 finite-difference Γ-point phonons with their ground state (14 atoms, 100 k-points): 2.8 min on 16 vCPUs (Intel Xeon).", "r²SCAN DFPT permittivity and Born charges with their ground state (14 atoms, 100 k-points, further k-points of its own for the field's response): 30 s on 16 vCPUs (AMD EPYC).", "r²SCAN+rVV10 single point with band energies, 2 runs (14 atoms, 4×4×4 k-mesh): 6 s (bands at 10 k-points) and 21 s (bands at 189 k-points) on 16 vCPUs (Intel Xeon).", "r²SCAN+rVV10 single point with band energies (14 atoms, 4×4×4 k-mesh, bands at 7 k-points): 18 s on 4 vCPUs (Intel Xeon).", "Together these used 61 vCPU-minutes."]}}